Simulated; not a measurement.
{"material": "amorphous SiO₂/largely crystalline HfO₂ with an oxide layer of 75% Al and 25% Lu", "family": "dipole layers between amorphous silica and largely crystalline hafnia", "design": {"dopant": "Al", "codopant": "Lu", "share": 25}, "added_cations_1e14_per_cm2": {"Al": 5.44, "Lu": 1.81}, "method": "Learned potentials made this structure. NEP89 quenched the two films, and PET-MAD relaxed them, and then, with every mass set to 25 u, melted the middle of the stack at 5000 K, held it at 3200 K for 4.5 ps, cooled it to 1400 K in 9 ps and then to 100 K, and relaxed it. r²SCAN at 500 eV (PAW, Γ point, dipole correction) then relaxed it for up to 12 steps, towards 0.12 eV/Å. Atoms tagged 0 stayed where the potentials put them, and those tagged 2 moved as one body. The undoped stacks' and crystalline oxides' values were calculated beforehand in the DFT code, with the same PAW files. A threshold shift is the vacuum step of a blank, which is the same stack with a layer of HfO₂, less this stack's.", "check_against_measurements": "This method missed its check: for six elements, differences between mean shifts were 0.32 V off, where 0.25 was allowed and predicting no change gives 0.44. That supports a large change's direction, and not its size. The other quantities are unchecked. Measured with Al alone, in other stacks: +40 mV for each 10¹⁴/cm² (Suarez-Segovia et al., IEEE Electron Device Letters), and +0.12 V for 0.56 nm of its oxide (Zheng et al., IEEE Transactions on Electron Devices, 2022). No measured shift was compared for Lu.", "limits": "There is no silicon channel, gate metal or fixed charge, and the layer was put at the interface by hand. The potentials have no explicit long-range electrostatics. PET-MAD's energies favour large dipoles more than r²SCAN's do, so it probably exaggerates differences between layers. The slab's free faces can set its gap. The melt's height is fixed by an assumed volume for each oxide, which the added thickness mostly repeats.", "note": "This is one small glass. Its step scatters from glass to glass by 0.6 to 1.2 V, depending on the layer, so only the mean of many is a prediction. A state's shares are as the DFT code divides it among the atoms, and another division would give other shares.", "zero_of_the_shifts": "The blank only adds HfO₂ to HfO₂, which should shift nothing, yet its vacuum step lies 0.26 ± 0.05 V from that of the stack with no layer, for an unknown cause. So the zero of these shifts is unsure by about that much, and those from the blank were mostly more negative than the measured ones. This layer's mean shift is negative from the blank and positive from the stack with no layer, so the calculation doesn't show which way it moves a threshold.", "threshold_shift_of_all_cells_V": {"mean": -0.041, "standard_error": 0.077, "cells": 127, "mean_from_the_stack_with_no_layer": 0.223}, "r2SCAN": {"vacuum_step_hafnia_less_silica_eV": -1.379, "slab_gap_eV": 4.058, "highest_filled_state_shares": {"Si": 0.0, "O": 0.94, "Hf": 0.01, "Al": 0.04, "Lu": 0.0}, "lowest_empty_state_shares": {"Si": 0.0, "O": 0.39, "Hf": 0.61, "Al": 0.01, "Lu": 0.0}, "threshold_shift_V": -0.221, "largest_force_left_eV_per_angstrom": 0.095, "dopants": {"Al": {"effective_coordination_number": 4.12, "oxygen_bond_angstrom": 1.791, "share_of_its_oxygens_on_Si": 0.21, "share_of_its_oxygens_on_Hf": 0.75}, "Lu": {"effective_coordination_number": 4.03, "oxygen_bond_angstrom": 2.18, "share_of_its_oxygens_on_Si": 0.38, "share_of_its_oxygens_on_Hf": 0.62}}, "Si_O_Si_bridges": 44, "oxygens_on_one_Si": 8, "O_O_bonds": 0}, "structure_from_the_learned_potentials": {"cell_angstrom": [10.5, 10.5, 28.0], "elements": "Si Si Si Si O Si O O O O O O O O Si O Si O O O O Si Si O Si O Si Si O Si O Si O O Si O O Si Si O Si O O O Si O Si O O O O O O O O Si O O O Si O O O O O O Si O O O Si O O O O Hf Hf Hf O O Hf O Hf O Hf O O Hf O O Hf Hf O O Hf Hf O O Hf Hf O O O O Hf O O Hf O Hf O O Hf O O O O O O O Hf O O O O Hf Hf O O O O O Hf Hf O O O O O O O O Hf Hf Al O O O O Al Al O Lu Al O Al O O O Al O Lu O O", "tags": "10110101010010101001100110010000001010010001110011011111001011010101111012222222211112211112212111111122111221212121221211121121221112221212222211111111111111111111", "positions_angstrom": [[3.255, 10.439, 11.603], [0.029, 0.477, 6.068], [5.366, 2.019, 11.358], [1.271, 1.166, 9.696], [0.359, 4.674, 5.428], [9.527, 2.87, 10.881], [9.82, 3.483, 7.451], [8.905, 1.535, 11.513], [0.684, 6.24, 7.638], [7.179, 10.421, 12.348], [0.181, 1.954, 5.416], [3.672, 9.9, 7.72], [9.914, 7.812, 9.742], [10.15, 7.222, 5.44], [4.308, 4.096, 9.279], [7.643, 7.976, 5.517], [10.24, 6.366, 8.968], [6.54, 6.491, 7.316], [8.519, 3.264, 5.148], [3.834, 9.693, 10.335], [1.146, 7.817, 11.828], [5.299, 6.483, 8.327], [2.772, 0.63, 7.118], [2.439, 4.189, 13.875], [7.781, 0.474, 10.948], [7.267, 3.893, 7.37], [9.726, 9.904, 8.589], [2.373, 6.129, 10.198], [4.418, 3.445, 7.819], [9.18, 8.419, 5.944], [9.658, 9.838, 5.268], [4.358, 3.107, 6.249], [4.987, 6.878, 5.237], [2.139, 1.494, 8.346], [9.294, 5.286, 12.89], [1.559, 10.446, 6.276], [2.78, 9.538, 12.878], [0.732, 6.16, 6.008], [6.57, 6.749, 5.727], [5.17, 7.999, 8.895], [3.713, 6.039, 5.9], [9.44, 8.628, 7.563], [3.912, 6.239, 7.504], [4.469, 2.976, 10.416], [3.751, 8.777, 9.005], [9.25, 5.186, 17.496], [8.556, 4.02, 8.325], [9.779, 0.637, 7.512], [4.295, 1.036, 12.174], [3.12, 6.049, 11.623], [2.232, 6.563, 5.507], [0.366, 2.448, 10.056], [5.434, 5.294, 9.412], [9.561, 9.253, 11.989], [8.441, 3.337, 9.766], [10.07, 7.867, 11.378], [7.074, 5.351, 5.077], [8.817, 5.601, 8.648], [9.833, 3.965, 12.041], [9.993, 3.36, 5.839], [0.756, 5.799, 10.122], [2.03, 0.928, 11.148], [3.708, 4.437, 5.552], [0.603, 10.192, 9.425], [3.584, 1.677, 6.16], [10.119, 5.606, 14.223], [7.146, 3.866, 5.745], [2.879, 4.797, 9.412], [2.668, 7.585, 9.398], [8.452, 10.218, 9.63], [1.818, 8.252, 13.238], [5.812, 2.971, 5.515], [9.292, 0.313, 17.012], [0.786, 6.583, 22.87], [7.789, 6.582, 22.863], [4.289, 10.464, 21.393], [6.038, 2.628, 22.493], [7.788, 10.465, 21.394], [6.038, 4.099, 21.1], [9.541, 6.627, 20.908], [9.538, 2.628, 22.5], [5.277, 7.384, 17.793], [4.145, 9.082, 17.315], [7.751, 2.514, 19.062], [9.643, 1.603, 15.424], [6.04, 6.626, 20.907], [9.539, 4.099, 21.109], [2.806, 3.884, 16.045], [8.64, 10.269, 14.665], [4.472, 5.545, 19.33], [5.443, 6.685, 15.802], [7.789, 5.213, 21.39], [7.784, 3.776, 22.92], [0.749, 5.502, 19.189], [0.789, 5.215, 21.396], [6.451, 3.934, 14.14], [5.936, 2.272, 17.232], [7.632, 7.807, 18.771], [7.578, 3.879, 17.601], [2.457, 1.422, 18.725], [9.322, 2.877, 17.059], [0.651, 2.725, 18.768], [2.535, 1.379, 20.91], [2.537, 9.352, 21.109], [9.563, 1.377, 18.758], [0.812, 0.254, 19.207], [2.591, 7.925, 17.967], [0.786, 10.466, 21.396], [6.04, 1.376, 20.91], [7.93, 9.04, 17.126], [2.535, 6.63, 20.912], [5.77, 0.468, 14.923], [4.288, 5.214, 21.392], [1.134, 2.543, 15.601], [4.29, 6.58, 22.866], [9.794, 7.86, 17.234], [9.538, 9.35, 21.104], [4.289, 3.773, 22.918], [4.259, 0.361, 19.299], [6.039, 9.348, 21.103], [6.224, 1.047, 18.816], [7.932, 0.009, 19.264], [7.436, 5.337, 19.153], [0.788, 1.333, 22.871], [5.982, 2.866, 12.564], [9.298, 6.691, 18.77], [2.538, 2.627, 22.496], [3.979, 2.527, 15.075], [7.787, 9.024, 22.921], [0.785, 9.025, 22.921], [3.443, 0.512, 16.935], [1.31, 5.183, 16.798], [2.754, 6.061, 18.423], [2.537, 7.878, 22.497], [4.289, 9.022, 22.92], [0.789, 3.776, 22.923], [6.092, 9.976, 17.494], [7.789, 1.333, 22.87], [3.783, 5.565, 16.624], [4.288, 1.331, 22.865], [2.538, 4.1, 21.107], [9.538, 1.379, 20.914], [6.039, 7.876, 22.493], [9.537, 7.877, 22.494], [7.174, 0.572, 13.983], [7.757, 5.004, 13.297], [6.438, 1.276, 10.394], [4.95, 5.494, 14.054], [7.174, 7.756, 15.875], [3.296, 5.614, 13.292], [4.85, 1.348, 16.055], [0.282, 0.951, 13.788], [0.452, 6.836, 15.588], [6.09, 6.603, 19.12], [9.257, 6.592, 11.933], [0.218, 4.18, 17.845], [3.034, 3.134, 17.887], [0.593, 8.704, 14.253], [4.323, 8.309, 15.574], [9.943, 9.909, 13.538], [6.578, 4.768, 16.081], [2.143, 2.1, 13.759], [2.393, 6.991, 14.069], [7.882, 2.287, 14.577]]}, "structure_after_r2SCAN": {"cell_angstrom": [10.5, 10.5, 28.0], "elements": "Si Si Si Si O Si O O O O O O O O Si O Si O O O O Si Si O Si O Si Si O Si O Si O O Si O O Si Si O Si O O O Si O Si O O O O O O O O Si O O O Si O O O O O O Si O O O Si O O O O Hf Hf Hf O O Hf O Hf O Hf O O Hf O O Hf Hf O O Hf Hf O O Hf Hf O O O O Hf O O Hf O Hf O O Hf O O O O O O O Hf O O O O Hf Hf O O O O O Hf Hf O O O O O O O O Hf Hf Al O O O O Al Al O Lu Al O Al O O O Al O Lu O O", "tags": "10110101010010101001100110010000001010010001110011011111001011010101111012222222211112211112212111111122111221212121221211121121221112221212222211111111111111111111", "positions_angstrom": [[3.32, 10.417, 11.552], [0.029, 0.477, 6.068], [5.406, 1.998, 11.289], [1.275, 1.142, 9.683], [0.359, 4.674, 5.428], [9.508, 2.832, 10.85], [9.82, 3.483, 7.451], [8.87, 1.504, 11.48], [0.684, 6.24, 7.638], [7.199, 10.334, 12.274], [0.181, 1.954, 5.416], [3.672, 9.9, 7.72], [9.932, 7.799, 9.716], [10.15, 7.222, 5.44], [4.305, 4.101, 9.27], [7.643, 7.976, 5.517], [10.246, 6.354, 8.962], [6.54, 6.491, 7.316], [8.519, 3.264, 5.148], [3.916, 9.695, 10.294], [1.2, 7.783, 11.757], [5.299, 6.483, 8.327], [2.772, 0.63, 7.118], [2.678, 4.152, 13.652], [7.765, 0.428, 10.892], [7.267, 3.893, 7.37], [9.726, 9.904, 8.589], [2.385, 6.152, 10.14], [4.418, 3.445, 7.819], [9.18, 8.419, 5.944], [9.658, 9.838, 5.268], [4.358, 3.107, 6.249], [4.987, 6.878, 5.237], [2.139, 1.494, 8.346], [9.302, 5.247, 12.826], [1.559, 10.446, 6.276], [2.872, 9.486, 12.801], [0.732, 6.16, 6.008], [6.57, 6.749, 5.727], [5.181, 7.996, 8.887], [3.713, 6.039, 5.9], [9.44, 8.628, 7.563], [3.912, 6.239, 7.504], [4.473, 2.974, 10.404], [3.767, 8.776, 8.973], [9.576, 5.269, 17.214], [8.556, 4.02, 8.325], [9.779, 0.637, 7.512], [4.314, 1.054, 12.15], [3.228, 6.126, 11.512], [2.232, 6.563, 5.507], [0.356, 2.403, 10.05], [5.43, 5.292, 9.41], [9.638, 9.247, 11.923], [8.422, 3.305, 9.743], [10.111, 7.841, 11.342], [7.074, 5.351, 5.077], [8.817, 5.601, 8.648], [9.848, 3.939, 11.968], [9.993, 3.36, 5.839], [0.773, 5.791, 10.106], [2.084, 0.901, 11.106], [3.708, 4.437, 5.552], [0.609, 10.173, 9.417], [3.584, 1.677, 6.16], [10.213, 5.489, 14.116], [7.146, 3.866, 5.745], [2.867, 4.786, 9.39], [2.654, 7.613, 9.339], [8.445, 10.183, 9.594], [1.906, 8.207, 13.149], [5.812, 2.971, 5.515], [9.621, 0.361, 16.795], [1.131, 6.577, 22.623], [8.135, 6.576, 22.616], [4.634, 10.458, 21.145], [6.383, 2.622, 22.246], [8.134, 10.46, 21.147], [6.384, 4.093, 20.853], [9.886, 6.621, 20.66], [9.883, 2.622, 22.252], [5.6, 7.414, 17.548], [4.47, 9.117, 17.053], [8.105, 2.532, 18.816], [9.86, 1.648, 15.23], [6.385, 6.62, 20.66], [9.884, 4.093, 20.862], [3.115, 3.911, 15.837], [8.803, 10.294, 14.546], [4.814, 5.564, 19.085], [5.742, 6.712, 15.57], [8.134, 5.208, 21.143], [8.13, 3.77, 22.673], [1.064, 5.516, 18.948], [1.134, 5.21, 21.148], [6.465, 3.85, 14.073], [6.268, 2.287, 17.043], [7.928, 7.809, 18.532], [7.896, 3.911, 17.374], [2.789, 1.431, 18.485], [9.676, 2.95, 16.83], [0.991, 2.757, 18.53], [2.88, 1.373, 20.663], [2.883, 9.346, 20.862], [9.914, 1.406, 18.53], [1.148, 0.268, 18.963], [2.952, 7.985, 17.806], [1.132, 10.46, 21.149], [6.386, 1.37, 20.663], [8.248, 9.061, 16.884], [2.88, 6.624, 20.665], [5.908, 0.427, 14.771], [4.634, 5.208, 21.144], [1.484, 2.495, 15.412], [4.635, 6.575, 22.619], [10.1, 7.939, 17.064], [9.883, 9.344, 20.857], [4.634, 3.768, 22.671], [4.595, 0.354, 19.049], [6.384, 9.342, 20.856], [6.572, 1.046, 18.588], [8.286, 0.016, 19.026], [7.781, 5.347, 18.915], [1.133, 1.327, 22.624], [6.144, 2.803, 12.438], [9.606, 6.727, 18.551], [2.884, 2.622, 22.249], [4.531, 2.768, 14.892], [8.132, 9.018, 22.673], [1.13, 9.02, 22.674], [3.736, 0.568, 16.689], [1.609, 5.178, 16.562], [3.082, 6.109, 18.201], [2.882, 7.872, 22.25], [4.634, 9.017, 22.673], [1.134, 3.77, 22.676], [6.426, 9.986, 17.277], [8.134, 1.327, 22.622], [4.053, 5.612, 16.42], [4.633, 1.326, 22.618], [2.884, 4.094, 20.86], [9.883, 1.373, 20.666], [6.384, 7.87, 22.246], [9.883, 7.871, 22.246], [7.322, 0.564, 13.867], [7.781, 4.968, 13.234], [6.414, 1.198, 10.309], [5.1, 5.516, 13.884], [7.497, 7.774, 15.635], [3.458, 5.641, 13.152], [5.135, 1.436, 15.889], [0.449, 0.956, 13.598], [0.573, 6.747, 15.442], [6.414, 6.613, 18.868], [9.291, 6.584, 11.91], [0.52, 4.208, 17.616], [3.387, 3.136, 17.645], [0.699, 8.682, 14.162], [4.588, 8.302, 15.333], [10.096, 9.906, 13.434], [6.792, 4.804, 15.945], [2.33, 2.099, 13.514], [2.486, 6.945, 13.974], [8.027, 2.273, 14.481]]}, "run_times": ["melt and quench of 2 cells with the learned potential PET-MAD, 64 runs (164 atoms): 2,126 to 6,002 s each on 4 vCPUs (AMD EPYC, Intel Xeon).", "r²SCAN relaxation, 128 runs (164 atoms): 113 to 1,000 s each on 16 vCPUs (AMD EPYC, Intel Xeon).", "HSE06 single point, 4 runs (164 atoms): 379 to 558 s each on 16 vCPUs (AMD EPYC)."]}